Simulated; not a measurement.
{"formula": "MgTe", "space_group": "P6_3/mmc", "property": "point defect", "of": {"defect": "interstitial Te"}, "method": {"name": "HSE06 supercell at one k-point, with the atoms held where r²SCAN+rVV10 left them after a search in PBEsol, and corrected for its size", "program": "VASP 6.6.1, with our DFT code for the band gap and the permittivities, and pydefect 0.10.1 for the correction", "known_error": "This sort of defect wasn't checked systematically, but donors' levels deeper than 0.1 eV were 0.3 eV from measured ones on average, and anion vacancies' 0.5 eV."}, "notes": ["Charges from +2 to −2 were calculated, in a supercell of 48 atoms whose images lie 10.8 Å apart. There, at one mean-value k-point, away from Γ, VASP relaxed 16 defect structures with PBEsol, and then, with r²SCAN+rVV10, the best at each charge that the defect held. A relaxation stops, often at its first step in the second functional, once it is predicted to gain under 4 meV more in the first or 8 meV in the second, and that gain is counted. One that runs out of steps may have up to 50 meV left. The size correction (after Kumagai and Oba) uses a static permittivity of 16.5 to 19.9 by axis.", "Only the nearest neighbours are listed, so longer bonds may be left out.", "The remaining notes are on the crystal's structure and ground state.", "The gap in r²SCAN+rVV10 is typically 20 to 30% too narrow, by our tests.", "With spin–orbit coupling a gap in r²SCAN+rVV10 is usually too narrow, so it needn't be nearer the real one than the gap without."], "caution": "Some of these results are doubtful; see the notes after them.", "structure": {"cell": {"a": 4.191, "c": 6.839}, "sites": [["Mg", "2a", 0, 0, 0], ["Te", "2c", "1/3", "2/3", 0.25]], "relaxed_in": "r²SCAN+rVV10", "starting_structure": "a calculated one from the Open Quantum Materials Database"}, "values": {"host_band_gap_eV": 1.51, "stable_charges": [2, 0], "further_charges_may_be_stable": true, "transition_levels": [{"charges": "+2/0", "above_valence_band_eV": 0.06, "below_conduction_band_eV": 1.45}]}, "ground_state": {"method": "r²SCAN+rVV10", "program": "our DFT code", "energy_above_hull_meV_per_atom": 23, "magnetic_order": "none"}, "notes_on_the_results": {"notes": ["VASP then ran HSE06 on three of the defect's structures and on the perfect cell, with the atoms held. Those are the states that were stable in r²SCAN or might become so, and the hybrid hasn't tested any other charge. The valence-band top is the perfect cell's highest level, moved by r²SCAN's step from its k-point to the true top, and the gap of 1.5 eV is HSE06's by our DFT code. These values leave out spin–orbit coupling, which narrows the ground state's gap by 0.25 eV.", "As the Fermi level rises through the gap, the defect's charge goes from +2 to 0. (+2/0) lies 0.06 eV above the valence-band top and 1.45 eV below the conduction-band bottom. It takes more than one electron at once, but there the charge +1 lies 0.08 eV higher, so near that a negative U isn't shown. No negative state was found to be stable in the gap.", "Counting from the valence-band top, the study from r²SCAN+rVV10's energies, in the same gap, has (+2/0) at 0.14 eV.", "At a charge of 0, it has 1 Te at 2.65 Å and 3 Mg at 2.72 Å, and one Te atom has moved 1.3 Å away from it. At a charge of +2, it has 2 Mg at 2.69 to 3.22 Å and 3 Te at 2.82 to 2.85 Å, and one Mg atom has moved 1.1 Å away from it.", "That near the valence-band top, and at so high a charge, (+2/0) may not lie in the gap at all, given the error of the correction for the cell's size.", "The remaining notes are on the crystal's structure and ground state.", "The crystal lies 23 meV per atom above another structure of this formula, a measured one (COD 1538744) in space group P6_3mc."]}, "run_times": {"this_property": ["Our DFT code, r²SCAN single point, 2 runs (4 atoms): 4 s (144 k-points) and 6 s (486 k-points) on 4 vCPUs (AMD EPYC).", "Our DFT code, r²SCAN single point with band energies, 3 runs (4 atoms): from 3 s (144 k-points, bands at 21 k-points) to 7 s (144 k-points, bands at 65 k-points) on 4 vCPUs (AMD EPYC), summing to 15 s.", "Our DFT code, HSE06 single point with band energies (4 atoms, 196 k-points, bands at 2 k-points): 23 s on 16 vCPUs (AMD EPYC).", "Our DFT code, r²SCAN DFPT Γ-point phonons, permittivity and Born charges with their ground state (4 atoms, 196 k-points, 600-point k-mesh for the density and further k-points of its own for the field's response): 49 s on 4 vCPUs (AMD EPYC).", "pydefect, finite-size charge corrections, 17 runs: 2 to 4 s each on 4 vCPUs, summing to 36 s.", "Its runs, timed or not, include those on the perfect crystal, and the semilocal search for the defect's structures."]}}